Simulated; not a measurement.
{"formula": "SrNbGe3", "space_group": "P6_3/mmc", "property": "orbital make-up of the electronic states", "method": {"name": "r²SCAN, with Löwdin's projections of the states", "program": "our DFT code", "known_error": "In our tests on 61 crystals, our DFT code and VASP agreed within 0.05 eV on a centre and 1 point on a share nine times in ten, but another choice of orbitals often changes a share by 10 to 60% of itself, and typically moves a centre by 0.1 eV, or by 0.3 for an early metal's d and 0.7 for a metal's p."}, "notes": ["Our DFT code projects the states on free atoms' orbitals, made orthogonal by Löwdin's method, and our own script averages over energy, so counts and shares are approximate.", "A shell's centre is the mean energy of the middle 80% of its filled states, over all its element's atoms, and its marks are the means around their 10% and 90% points. Its count includes its share of the bonds, so a formally empty shell has one too.", "Energies are from the Fermi level, and states are counted down to −17 eV. A shell may have gaps between its marks, so its centre is a mean and needn't be a level. Weight in a distant band can pull a mark far out, and the centre too.", "Densities of states are of both spins, and are converged to about 5%, except beside narrow peaks and in dips. Those at the Fermi level are averaged over about 0.1 eV, so beside a steep edge they take in its tail.", "The rest of the states lies in shells that aren't named, such as most elements' outer s, or in no orbital, as between the atoms. Most metals' empty p shells aren't projected on, so their neighbours' counts and shares take in part of that weight.", "The empty d shell of Sr is projected on for the shares, and not for the counts.", "The d shell of Sr is wide enough to take in part of the neighbours' states, so its weight at the Fermi level can be too high."], "structure": {"cell": {"a": 6.391, "c": 6.003}, "sites": [["Sr", "2c", "1/3", "2/3", 0.25], ["Nb", "2a", 0, 0, 0], ["Ge", "6h", 0.8005, 0.601, 0.25]], "relaxed_in": "r²SCAN", "starting_structure": "a calculated one from the Alexandria database"}, "values": {"filled_shells": {"Nb 4d": {"electrons_per_atom": 4.4, "centre_eV": -2.35, "lower_mark_eV": -6.0, "upper_mark_eV": -0.8}, "Ge 4s": {"electrons_per_atom": 1.4, "centre_eV": -8.65, "lower_mark_eV": -11.1, "upper_mark_eV": -5.5}, "Ge 4p": {"electrons_per_atom": 3.0, "centre_eV": -2.76, "lower_mark_eV": -6.8, "upper_mark_eV": -1.0}}, "states_at_the_fermi_level_per_eV_per_atom": 0.26, "mean_states_per_eV_per_atom_in_ranges_from_the_fermi_level": {"−1.5 to 0 eV": 0.53, "−0.3 to 0 eV": 0.23, "0 to 0.3 eV": 0.33, "0 to 1.5 eV": 0.39}, "shares_at_the_fermi_level_percent": {"Nb 4d": 47, "Ge 4p": 38, "Sr 4d": 8, "Ge 4s": 4, "the rest": 4}, "states_at_the_fermi_level_per_eV_per_atom_of_its_element": {"Sr 4d": 0.1, "Nb 4d": 0.62, "Ge 4s": 0.02, "Ge 4p": 0.17}}, "ground_state": {"method": "r²SCAN", "program": "our DFT code", "energy_above_hull_meV_per_atom": 43, "magnetic_order": "none"}, "notes_on_the_results": {"notes": ["Within 1.5 eV of the Fermi level the density of states, per eV and atom and averaged over about 0.1 eV, is highest (1.04) at −1.15 eV. Within 1.5 eV of the Fermi level it is lowest (0.19) at −0.35 eV."]}, "run_times": {"this_property": ["Our DFT code, r²SCAN single point with density of states, 2 runs (10 atoms, 294 k-points, 1,584-point k-mesh for the density of states): 14 to 16 s each on 16 vCPUs (AMD EPYC).", "Of these, the runs added for the analysis of the shells (methods run: r²SCAN) used 3.7 vCPU-minutes.", "Of these, the runs added for the analysis of the Fermi level (methods run: r²SCAN) used 4.3 vCPU-minutes.", "A calculation may also rest on runs that weren't added for it."]}}